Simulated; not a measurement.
{"film": "amorphous In–Si–Zn oxide (In:Si:Zn = 3:1:2)", "atoms_in_a_cell": {"In": 30, "Si": 10, "Zn": 20, "O": 85}, "method": "Plane-wave PAW calculations in our DFT code, on periodic amorphous cells of 52 to 72 metal atoms, which a learned potential quenched and r²SCAN relaxed. The other methods are single points there, and the nuclei are at rest. DD-PBE0 has 1/ε∞ of exact exchange, and HISS is a double range-separated hybrid. DD-RSH-CAM has Thomas and Fermi's range here, counting any filled outer d shells, which isn't fitted to ε(q) as the published method's is. In the gaps that share is 0.282 and that range 1.27 Å⁻¹, while for ε∞ DD-PBE0's share is 1.11 over r²SCAN's ε∞ of the cell. The structures are from the one k-point (¼, ¼, ¼), and the levels and masses from a 2×2×2 mesh that includes Γ. Permittivities are by perturbation theory, with the field on a shifted 2×2×2 mesh in r²SCAN, and at that one k-point in DD-PBE0, which lowered a hybrid's ε∞ by 1% in a cell of InGaZnO₄. The middle of the smooth cutoff is at 540 eV, or 510 in the hybrids and 570 in TASK, and the ageing's trials were at 330.", "film's_making": "The film is modelled by 6 cubic and periodic cells of 145 atoms, with no surface and no hydrogen of their own. They're fully oxidised (In at +3, Si at +4, Zn at +2), so no cation dopes them, and they have no carriers. A learned potential cooled each from a melt, at 30 K/ps from 1,900 to 700 K, at no pressure. Its cations began mixed at random, and cells so small can't show whether they would separate. r²SCAN relaxed the cells to zero pressure, though a cube keeps a shear stress, mostly of 1 to 2 GPa, and aged them: it put a vacancy (neutral, and +2) or a proton at each O, or a hydride beside each metal atom, relaxed, undid that and relaxed again, and kept forms that were over 0.04 eV lower with no O–O or metal–metal bond. A wider search can still find lower ones. A sputtered or ALD film isn't made so, and its structure may differ.", "definitions": "The gap is from the highest filled level to the lowest empty one. The former is a localised tail state, so it isn't a Tauc gap. An edge's zero is the electrostatic potential within 0.5 Å of the O nuclei, less the free atom's, as a mean. It depends on the PAW datasets, so only changes between films in one method mean anything. Those aren't band offsets, since the zero moves with O's neighbours, as a core level does. The mass is the mean of three at the conduction band's minimum, with no carriers. The ions' part is harmonic and at fixed strain, and one soft mode can raise it greatly, so a film's is its cells' median. A metal atom is bonded to each O within 2.65 Å for In, 2.15 Å for Si and 2.5 Å for Zn. The number of atoms that a state is spread over is the inverse of the sum of their shares' squares. Bragg strength is the mean of the three largest |⟨exp(ik·r)⟩|², and crystal-like atoms are counted by Steinhardt's q₆, each for the more ordered of the cations and the anions. A cell that passed 0.35 or 25% was dropped.", "known_errors": "The following tests are of the same methods in amorphous In–Ga–Zn oxides, and not in this film. In one cell of InGaZnO₄, Γ alone gave gaps within 0.05 eV (1.1%) of this mesh's in r²SCAN, TASK, HSE06, PBE0, DD-RSH-CAM and G₀W₀, and finer meshes raised r²SCAN's ε∞ by 0.4%. G₀W₀'s gap there, at Γ, was 21% wider from HSE06 than from r²SCAN. Before any ageing, eight cells of InGaZnO₄ that were three times as large had mean gaps at Γ 11 ± 4% narrower in r²SCAN and 7 ± 2% in HSE06 than eight of 168 atoms (with standard errors). So the gap isn't converged in size, probably since a larger cell holds a deeper tail state. In r²SCAN those cells were 1.3 ± 0.8% denser, and their mean bonds 0.1 to 0.2% longer. For ten cells drawn at random across the films, r²SCAN in VASP (at 600 eV, with its own PAW datasets) gave gaps at Γ 1.2 to 2.7% narrower than our DFT code's, and pressures of 0.8 to 1.1 GPa, which our DFT code's stiffnesses turn into 0.8 to 1.2% more volume. With harder datasets, at 750 eV and Γ alone, one of them had −0.6 GPa.", "lab_check": "Measured amorphous oxides with Sn, Si or Mg were compared with the nearest of our films, or with a mean of two. Films with W, Al, Hf or any other added cation weren't checked, nor were any masses, edges or permittivities. Four densities, of In–Si and In–Sn oxides, were 7.2% off in r²SCAN (root mean square), and their changes by 60% of the measured ones, which misses our bars of 5 and 50%. In–Si's three were 5 to 9% too high and In–Sn's 4% too low, but they were measured in different ways. With no bar set, ours were 16 and 21% denser than an ALD Sn–Zn oxide and SnO₂ from solution. The peaks of nine In–O, Sn–O and Zn–O bond lengths were 0.8% off (root mean square), within our bar of 2%. Against six measured gaps of oxides with Sn or Mg, HSE06's were 17 to 45% too narrow (31% on average), which misses our bar of 15%, r²SCAN's 63% and TASK's 36%, while DD-RSH-CAM's were on average 18% too wide. HISS's and DD-PBE0's were 12 and 15% off, either way (root mean squares). No method gave the changes from film to film better than guessing none, though the papers' ways of reading a gap differ by about as much as their films do. A measured gap is an extrapolated onset, which leaves out the tail states that set these.", "cell": 5, "structure_in_r²SCAN": {"cube's_side_Å": 12.2316, "positions_Å": ["In 5.495 7.785 11.296", "In 1.048 7.366 8.410", "In 6.705 6.646 8.180", "In 2.028 7.556 5.097", "In 10.279 9.200 2.878", "In 2.350 10.741 6.780", "In 3.524 3.712 4.207", "In 10.336 6.122 3.241", "In 0.822 10.331 10.164", "In 6.625 2.294 4.240", "In 11.638 7.428 11.851", "In 6.405 10.414 8.890", "In 9.867 5.852 9.300", "In 9.317 12.113 10.052", "In 4.122 9.775 2.351", "In 3.568 0.257 3.800", "In 10.641 7.655 6.388", "In 10.142 2.729 9.189", "In 4.218 6.639 2.565", "In 3.986 10.969 11.861", "In 6.352 4.776 1.749", "In 8.483 0.794 6.305", "In 5.680 3.450 7.301", "In 1.825 1.148 11.434", "In 6.912 11.178 3.150", "In 9.654 8.813 9.296", "In 4.843 1.542 1.073", "In 10.024 0.111 3.293", "In 5.157 9.241 5.415", "In 7.017 4.079 10.947", "Si 0.359 0.814 8.385", "Si 1.324 4.470 10.290", "Si 10.479 10.464 12.119", "Si 11.670 4.572 0.420", "Si 2.944 1.557 6.796", "Si 1.109 7.898 2.283", "Si 11.057 10.950 6.761", "Si 3.994 6.224 6.679", "Si 10.666 3.098 4.625", "Si 1.560 2.783 1.597", "Zn 7.203 9.960 0.150", "Zn 9.186 3.268 1.783", "Zn 2.486 7.890 11.654", "Zn 0.847 1.869 4.586", "Zn 8.050 0.656 0.546", "Zn 7.115 1.394 9.239", "Zn 8.610 6.828 0.349", "Zn 5.595 12.176 6.760", "Zn 3.896 8.720 8.570", "Zn 6.413 5.633 5.082", "Zn 0.082 4.086 7.280", "Zn 7.220 8.086 2.987", "Zn 0.738 11.027 1.425", "Zn 4.113 5.642 9.724", "Zn 0.843 10.569 4.234", "Zn 4.545 1.538 9.616", "Zn 3.824 4.475 0.306", "Zn 9.108 4.647 6.414", "Zn 8.493 9.944 5.715", "Zn 11.004 1.421 0.243", "O 2.452 2.641 5.725", "O 4.974 10.987 4.067", "O 2.105 6.899 3.097", "O 1.860 2.810 3.169", "O 4.447 10.113 7.185", "O 1.633 0.117 4.253", "O 7.496 3.403 2.778", "O 8.988 7.461 2.313", "O 2.959 2.682 0.749", "O 7.902 0.583 4.211", "O 8.880 10.717 2.686", "O 6.351 6.306 3.288", "O 4.715 1.904 3.298", "O 1.125 5.111 8.773", "O 1.846 11.097 11.847", "O 4.405 5.149 7.820", "O 10.985 5.899 1.061", "O 1.641 0.643 7.308", "O 8.833 4.171 9.951", "O 5.385 7.032 6.270", "O 1.280 2.892 10.442", "O 3.792 0.342 6.087", "O 2.466 9.582 5.082", "O 1.653 9.452 2.351", "O 8.381 10.417 9.420", "O 11.173 1.649 4.060", "O 11.186 7.381 8.519", "O 7.055 9.223 4.600", "O 0.850 8.172 10.466", "O 6.283 9.545 1.889", "O 11.430 11.951 8.025", "O 5.876 8.413 8.885", "O 9.316 2.861 5.545", "O 10.777 1.249 10.507", "O 3.007 7.351 7.337", "O 5.989 2.984 9.359", "O 4.289 8.261 3.764", "O 11.634 10.900 3.001", "O 11.901 7.719 3.054", "O 12.034 2.289 8.175", "O 1.952 9.632 8.530", "O 9.823 7.223 10.902", "O 7.962 4.985 0.441", "O 7.223 5.012 6.859", "O 5.708 10.252 10.989", "O 11.449 11.648 0.352", "O 1.165 7.377 0.753", "O 10.612 3.392 0.328", "O 3.939 0.819 11.275", "O 7.402 8.117 11.869", "O 4.174 4.592 2.453", "O 0.243 10.550 6.131", "O 3.226 5.701 5.348", "O 3.850 8.942 0.395", "O 10.814 9.105 0.701", "O 7.284 11.126 6.767", "O 5.404 3.902 5.184", "O 12.222 5.113 11.145", "O 10.924 10.179 10.517", "O 10.279 9.681 7.413", "O 3.791 2.253 7.964", "O 8.665 7.252 8.175", "O 10.045 11.714 5.726", "O 0.804 4.165 1.201", "O 5.575 3.377 0.191", "O 7.901 1.238 10.974", "O 4.875 6.252 0.586", "O 8.931 10.968 12.069", "O 2.735 5.027 10.929", "O 10.460 4.448 7.877", "O 6.534 1.733 6.352", "O 8.851 1.262 8.317", "O 9.927 8.919 4.916", "O 0.732 1.489 1.012", "O 9.859 6.047 5.289", "O 0.467 7.202 6.345", "O 6.434 0.243 1.443", "O 11.989 3.592 5.440", "O 6.057 5.832 10.075", "O 1.059 0.193 9.709", "O 9.527 1.305 1.592", "O 3.677 7.550 10.173", "O 5.681 0.138 8.755", "O 10.348 4.037 3.303", "O 3.667 11.786 1.662"], "greatest_shear_stress_from_being_held_cubic_GPa": 1.3}, "network_in_r²SCAN": {"percent_of_atoms_by_their_number_of_bonds": {"In": {"5": 43, "6": 53, "7": 3}, "Si": {"4": 100}, "Zn": {"4": 60, "5": 40}, "O": {"2": 4, "3": 46, "4": 49, "5": 1}}, "bonds'_quartiles_Å": {"In–O": [2.098, 2.165, 2.243], "Si–O": [1.62, 1.633, 1.648], "Zn–O": [1.965, 2.003, 2.061]}, "percent_of_linked_polyhedra_that_share": {"a corner": 79, "an edge": 20, "a face": 1}, "radius_of_a_cell's_widest_void_to_the_nuclei_Å": 2.5, "Bragg_strength": 0.15, "percent_of_crystal-like_atoms": 0, "mean_Bader_charges_e": {"In": 1.95, "Si": 3.31, "Zn": 1.33, "O": -1.39}}, "edge_states_in_HSE06": {"highest_filled": {"atoms_that_it_is_spread_over": 11, "percent_on": {"In": 3, "Si": 0, "Zn": 12, "O": 86}}, "lowest_empty": {"atoms_that_it_is_spread_over": 120, "percent_on": {"In": 33, "Si": 2, "Zn": 13, "O": 52}}}, "warnings_on_these_values": ["permittivities: soft_polar_mode", "DD-PBE0's ε∞: coarse_field_mesh"], "values": {"gap, in eV": {"r²SCAN": 1.31, "TASK": 2.21, "HSE06": 2.4, "HISS": 3.31, "DD-PBE0": 3.4, "DD-RSH-CAM": 4.17}, "valence edge against a reference at the O atoms, in eV": {"r²SCAN": -9.98, "TASK": -10.45, "HSE06": -10.79, "HISS": -11.8, "DD-PBE0": -11.43, "DD-RSH-CAM": -12.23}, "conduction edge against a reference at the O atoms, in eV": {"r²SCAN": -8.67, "TASK": -8.24, "HSE06": -8.4, "HISS": -8.49, "DD-PBE0": -8.03, "DD-RSH-CAM": -8.06}, "electron's effective mass, in m₀": {"r²SCAN": 0.264, "TASK": 0.32, "HSE06": 0.285}, "optical permittivity ε∞": {"r²SCAN": 3.97, "DD-PBE0": 3.55}, "ions' part of the static permittivity": {"r²SCAN": 10.4}, "density, in g/cm³": {"r²SCAN": 5.8}, "mean In–O bond, in Å": {"r²SCAN": 2.193}, "mean Si–O bond, in Å": {"r²SCAN": 1.635}, "mean Zn–O bond, in Å": {"r²SCAN": 2.032}, "mean number of bonds of In": {"r²SCAN": 5.6}, "mean number of bonds of Si": {"r²SCAN": 4.0}, "mean number of bonds of Zn": {"r²SCAN": 4.4}, "mean number of bonds of O": {"r²SCAN": 3.48}}, "ageing_in_r²SCAN": {"trials": 315, "distinct_lower_forms_found,_summed_over_their_rounds": 0, "lower_forms_taken": 0, "each_cell's_fall_in_energy_eV": [0.0], "like_trials_afterwards_at_random_sites": 24, "falls_of_over_0.04_eV_in_those": []}, "note_on_the_runs": "A run of the ageing, or of its test, holds up to about 50 relaxations, of which only the longest gives the steps and atoms below. A figure in a warning there is one run's.", "run_times": ["anneals by molecular dynamics, and relaxations with a learned potential, and not DFT, 3 runs (145 atoms): 80 to 894 s each on one shared H100.", "r²SCAN relaxation of the atoms and the volume, in our DFT code (145 atoms): 72 s on 16 vCPUs (AMD EPYC).", "rough r²SCAN relaxations that age the cell, in our DFT code, 105 runs (144 to 146 atoms): 185 to 1,517 s each on 8 vCPUs (AMD EPYC, Intel Xeon).", "permittivities by perturbation theory, in r²SCAN and then DD-PBE0, in our DFT code (145 atoms): 74 s on one H100.", "single points in r²SCAN, TASK, HSE06, HISS, DD-PBE0, DD-RSH-CAM, with the search for lower states, in our DFT code (145 atoms): 135 s on one H100.", "effective masses by perturbation theory, in r²SCAN, TASK and HSE06, in our DFT code (145 atoms): 20 s on one H100.", "r²SCAN relaxations that test the cell's ageing, in our DFT code (146 atoms): 2,252 s on 16 vCPUs (Intel Xeon)."]}